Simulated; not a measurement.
{"formula": "SrSnO3", "space_group": "Pm-3m", "property": "surface energy and band edges", "of": {"face": "(2 1 0)", "terminations": ["O (out of SnO2), with Sr (out of SrO) at 0.91 Å and SnO2 at 1.82 Å beneath it as cut", "O (out of SrO), with SnO (out of SnO2) at 0.91 Å and SrO at 1.82 Å beneath it as cut"]}, "method": {"name": "r²SCAN on a slab", "program": "dft"}, "notes": ["The cut isn't flat, but goes round some atoms.", "The cut breaks 27.1 Sr–O (2.87 Å) and 8.1 Sn–O (2.03 Å) bonds per nm², for the two new faces together.", "The slab's two sides differ, so its energy and stress are their means, and any pair of numbers is in the order of the terminations.", "The slab is bare and stoichiometric. A learned potential (PET-OMat) chose its cut and starting positions, from which r²SCAN relaxed it, with its middle held.", "The values leave out spin–orbit coupling.", "The remaining notes are on the crystal's structure and ground state.", "The gap of an oxide of Zn, Cd, In or tetravalent Sn in r²SCAN is often half the real one."], "caution": "Some of these results are doubtful; see the notes after them.", "structure": {"cell": {"a": 4.06}, "sites": [["Sr", "1a", 0, 0, 0], ["Sn", "1b", 0.5, 0.5, 0.5], ["O", "3c", 0, 0.5, 0.5]], "relaxed_in": "r²SCAN", "starting_structure": "a calculated one from the Materials Project", "slab": {"atoms": 45, "thickness_A": 16.3, "surface_cell": {"a": 4.06, "b": 9.08, "gamma": 90.0}}}, "values": {"mean_surface_energy_J_per_m2": null, "ionisation_energy_eV": null, "electron_affinity_eV": null}, "ground_state": {"method": "r²SCAN", "program": "dft", "energy_above_hull_meV_per_atom": 35, "magnetic_order": "none"}, "notes_on_the_results": {"notes": ["More than 3.5 Å below the face, neighbouring atoms move 0.6 Å against each other as the slab relaxes, so it may no longer be a piece of this crystal. So its figures are unreliable, and none is given as a value.", "The remaining notes are on the crystal's structure and ground state.", "The crystal lies 35 meV per atom above another structure of this formula, a measured one (COD 9014162) in space group Pnma."], "on_the_method": {"known_error": "None applies, since it gives no value."}}, "run_times": {"this_property": ["The learned potential PET-OMat, first guess at the structure, which DFT may not use (5 atoms): 12 s on 4 vCPUs (Intel Xeon).", "The learned potential PET-OMat, screening and relaxations of candidate slabs, 3 runs (at most 128 atoms): from 61 s (1 face) to 4.0 min (7 faces) on 16 vCPUs, summing to 6.1 min.", "r²SCAN single point, 14 runs: from 5 s (5 atoms, 210 k-points) to 64 s (35 atoms, 20 k-points, cell with vacuum) on 4 vCPUs (AMD EPYC), summing to 5.5 min.", "r²SCAN single point, 6 runs (cell with vacuum): from 19 s (60 atoms, 4 k-points) to 2.0 min (45 atoms, 84 k-points) on 16 vCPUs (AMD EPYC), summing to 4.3 min.", "r²SCAN relaxation in a fixed cell (20 atoms, 16 k-points, cell with vacuum, 5 steps): 27 s on 4 vCPUs (AMD EPYC).", "r²SCAN relaxation in a fixed cell, 7 runs (cell with vacuum): from 12 s (25 atoms, 12 k-points, 4 steps) to 63 s (90 atoms, 4 k-points, 8 steps) on 16 vCPUs (AMD EPYC), summing to 3.5 min.", "r²SCAN single point with band energies, 4 runs (cell with vacuum): from 19 s (30 atoms, 49 k-points, bands at 23 k-points) to 3.8 min (90 atoms, 9 k-points, bands at 14 k-points) on 16 vCPUs, summing to 5.9 min.", "r²SCAN single point with band energies, 2 runs (5 atoms, bands at 1 k-point): 4 s (128 k-points) and 4 s (5×5×5 k-mesh) on 4 vCPUs (AMD EPYC).", "HSE06 single point (5 atoms, 128 k-points): 6 s on 16 vCPUs (AMD EPYC).", "HSE06 single point, 3 runs (cell with vacuum): from 69 s (20 atoms, 16 k-points) to 22 min (60 atoms, 4 k-points) on 16 vCPUs (AMD EPYC), summing to 24 min.", "Together these used 12 vCPU-hours.", "These runs were for 4 cuts of its faces together."]}}